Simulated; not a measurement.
{"formula": "Sr3Pd4Ge2", "space_group": "C2/m", "property": "electric field gradients and quadrupole couplings", "method": {"name": "r²SCAN", "program": "our DFT code", "known_error": "In our tests on 74 crystals, 83 quadrupole couplings of various elements lay typically 10% from the measured ones, and within 25% four times in five, though small ones can be far off."}, "notes": ["The gradients are for atoms at rest. Vzz is the tensor's principal value of largest size. A coupling is the size of eQVzz/h, for the isotope's tabulated quadrupole moment Q (Stone, IAEA, INDC(NDS)-0833, 2021). A site's number counts its element's sites in the structure's order."], "caution": "Some of these results are doubtful; see the notes after them.", "structure": {"cell": {"a": 11.546, "b": 4.377, "c": 9.053, "beta": 111.33}, "sites": [["Sr", "2a", 0, 0, 0], ["Sr", "4i", 0.3757, 0, 0.3051], ["Pd", "4i", 0.1642, 0, 0.4352], ["Pd", "4i", 0.2797, 0, 0.9282], ["Ge", "4i", 0.3468, 0, 0.697]], "relaxed_in": "r²SCAN", "starting_structure": "a calculated one from the Alexandria database"}, "values": {"sites": {"Sr1": {"Vzz_1e21_V_per_m2": -3.69, "asymmetry": 0.98, "isotope": "87Sr", "quadrupole_coupling_size_MHz": 27.2, "highest_NQR_line_MHz": 4.16}, "Sr2": {"Vzz_1e21_V_per_m2": -3.55, "asymmetry": 0.61, "isotope": "87Sr", "quadrupole_coupling_size_MHz": 26.2, "highest_NQR_line_MHz": 4.23}, "Pd1": {"Vzz_1e21_V_per_m2": 8.4, "asymmetry": 0.73, "isotope": "105Pd", "quadrupole_coupling_size_MHz": 134, "highest_NQR_line_MHz": 37.1}, "Pd2": {"Vzz_1e21_V_per_m2": 9.47, "asymmetry": 0.52, "isotope": "105Pd", "quadrupole_coupling_size_MHz": 151, "highest_NQR_line_MHz": 43.3}, "Ge": {"Vzz_1e21_V_per_m2": 4.58, "asymmetry": 0.46, "Vzz_axis": "at 88° to its shortest bond (to Pd)", "isotope": "73Ge", "quadrupole_coupling_size_MHz": 21.7, "highest_NQR_line_MHz": 3.56}}}, "ground_state": {"method": "r²SCAN", "program": "our DFT code", "energy_above_hull_meV_per_atom": 41, "magnetic_order": "none"}, "notes_on_the_results": {"notes": ["By Löwdin's projections, Ge's p orbital along the axis of Vzz holds 0.98 electrons, and the two across it 1.00 each on average. These counts move charge from anions to cations, so they compare only between sites with like neighbours, and to about 0.03 electron. In our tests an imbalance of under 0.2 electron followed the gradient poorly.", "The gradient at Pd1 and Pd2 is what is left of large parts that cancel. In our repeats of gradients over 0.3 × 10²¹ V/m² that passed our other checks, our DFT code's and VASP's sizes differed by over a quarter at 3 of 36 sites of Pd and 12 of 55 of Pt.", "At Sr1, Sr2, Pd1 and Pd2, a coarser mesh of k-points may change the gradient by up to a quarter, or by 0.04 × 10²¹ V/m² where it is small.", "Where the asymmetry is near 1, Vzz's sign and axis say little."]}, "run_times": {"this_property": ["Our DFT code, r²SCAN single point with electric field gradients, 2 runs (9 atoms): 18 s (972 k-points) and 34 s (1,920 k-points) on 16 vCPUs (AMD EPYC).", "Our DFT code, r²SCAN single point (9 atoms, 480 k-points): 17 s on 16 vCPUs (AMD EPYC).", "Together these used 18 vCPU-minutes."]}}